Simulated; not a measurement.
{"formula": "Na3Ca3GaP4", "space_group": "P6_3mc", "property": "spontaneous polarisation and its reversal", "method": {"name": "r²SCAN, by the Berry phase along a path from a relaxed non-polar structure, at 0 K", "program": "The DFT code, with our own scripts for that structure, the path, the branch and the barrier", "known_error": "In our tests on 22 ferroelectric phases, the polarisation at 0 K was typically 28% from the one measured at finite temperature and usually too high, by half or more in all five with barriers under 5 meV per atom. At worst it was 6.6 times the measured one in SrBi₂Ta₂O₉ and 3.5 times in Sn₂P₂S₆, or 1.9 and 2.3 times other published values, which we took up only after seeing those misses. No measurement tests the barrier or the field."}, "notes": ["The polarisation by this route is the change from the reference, a non-polar structure halfway to the reversed crystal, on the one branch that the Berry phase follows over 7 points of a path from there to the crystal, which are interpolated and not relaxed. It is the charge that this route carries, and one that moves other atoms, or turns whole molecules, can give another size or the opposite sign.", "The reference was relaxed with its symmetry held, and is given with its own axes, origin and order of sites.", "The shifts of the crystal's sites run from the reference to the crystal, and are measured from the mean of the P atoms.", "The reference is the top of the path. Another route could be easier.", "References were sought only in the crystal's primitive cell. An antipolar order that needs a larger cell wasn't tried, and could lie far lower, even below the crystal.", "The remaining notes are on the crystal's structure and ground state.", "The gap in r²SCAN is typically 20 to 30% too narrow, by our tests."], "caution": "Some of these results are doubtful; see the notes after them.", "values": {"spontaneous_polarisation_μC_per_cm2": null, "switching_barrier_upper_bound_meV_per_atom": 69.6, "polar_well_depth_upper_bound_meV_per_atom": 69.6, "ideal_switching_field_upper_bound_MV_per_cm": null, "polarisation_by_this_route_μC_per_cm2": 0.9, "its_components_along_the_axes_μC_per_cm2": {"c": 0.9}, "quanta_between_branches_μC_per_cm2": {"c": 22.1}, "shifts_along_the_polarisation_Å": {"Na": -0.62, "Ca": -0.08, "Ga": 0.83, "P1": -0.24, "P2": 0.08}, "reference_band_gap_eV": 0.41, "reference_energy_above_the_crystal_meV_per_atom": 69.6, "reference_structure": {"space_group": "P6_3/mmc", "cell": {"a": 9.156, "c": 7.131}, "sites": [["Na", "6h", 0.8557, 0.7114, 0.25], ["Ca", "6g", 0.5, 0, 0], ["Ga", "2c", "1/3", "2/3", 0.25], ["P", "2d", "1/3", "2/3", 0.75], ["P", "6h", 0.1896, 0.3792, 0.25]]}}, "structure": {"cell": {"a": 9.15, "c": 7.017}, "sites": [["Na", "6c", 0.1364, 0.8636, 0], ["Ca", "6c", 0.4757, 0.5243, 0.3272], ["Ga", "2b", "1/3", "2/3", 0.7064], ["P", "2b", "1/3", "2/3", 0.0551], ["P", "6c", 0.1913, 0.8087, 0.5998]], "relaxed_in": "r²SCAN", "starting_structure": "a measured one from the Crystallography Open Database"}, "ground_state": {"method": "r²SCAN", "program": "dft", "energy_above_hull_meV_per_atom": 0, "magnetic_order": "none"}, "notes_on_the_results": {"notes": ["Those differ slightly, which adds to the error of any difference between the runs, and can by itself fail a check.", "The polarisation is given as this route's and not as the crystal's, since the route carries so little charge for its barrier that a field is unlikely to drive it.", "No switching field is given, since the polarisation is under 1 μC/cm².", "The path has a gap at every point that was calculated.", "The search went on to far references, which take a large shear, or a shift of over 1.2 Å for some atom or 0.56 Å as a root mean square. Their paths' values are printed only for comparison, since a real crystal may well not switch by so long a route.", "A far one, in space group P6_322, lies 488 meV per atom above the crystal. It gives no firm polarisation, since it has no gap, or one under 0.15 eV, in r²SCAN (whose gaps are usually too narrow). Followed across the little gap that is left, its path gives a polarisation of 100 μC/cm² along +c and a barrier of 488 meV per atom, which are too unsure to be given as values."]}, "run_times": {"this_property": ["r²SCAN relaxation, 4 runs (22 atoms): from 10 s (4×4×4 k-mesh, 2 steps) to 23 s (36 k-points, 9 steps) on 16 vCPUs (AMD EPYC), summing to 61 s.", "r²SCAN single point, 2 runs (22 atoms): 30 s (96 k-points) and 43 s (80 k-points) on 4 vCPUs (AMD EPYC).", "r²SCAN single point (22 atoms, 150 k-points): 26 s on 16 vCPUs (AMD EPYC).", "r²SCAN single point with band energies, 2 runs (22 atoms): 14 s (80 k-points, bands at 35 k-points) and 23 s (4×4×4 k-mesh, bands at 28 k-points) on 16 vCPUs (AMD EPYC).", "r²SCAN single point with band energies, 2 runs (22 atoms, bands at 3 k-points): 30 s (80 k-points) and 45 s (4×4×4 k-mesh) on 4 vCPUs (AMD EPYC).", "r²SCAN single point with Berry-phase polarisation, 8 runs (22 atoms, 96 k-points): 28 to 52 s each on 4 vCPUs, summing to 5.8 min.", "r²SCAN single point with Berry-phase polarisation, 8 runs (22 atoms, 96 k-points): 7 to 16 s each on 16 vCPUs (AMD EPYC), summing to 1.8 min.", "r²SCAN single point with Berry-phase polarisation (22 atoms, 96 k-points): 3.3 min on 4 vCPUs (AMD EPYC).", "Together these used 1.8 vCPU-hours."]}}